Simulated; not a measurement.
{"formula": "HfPd6Te", "space_group": "P4/mmm", "property": "electric field gradients and quadrupole couplings", "method": {"name": "r²SCAN", "program": "our DFT code", "known_error": "In our tests on 74 crystals, 83 quadrupole couplings of various elements lay typically 10% from the measured ones, and within 25% four times in five, though small ones can be far off."}, "notes": ["The gradients are for atoms at rest. Vzz is the tensor's principal value of largest size. A coupling is the size of eQVzz/h, for the isotope's tabulated quadrupole moment Q (Stone, IAEA, INDC(NDS)-0833, 2021). A site's number counts its element's sites in the structure's order.", "Spin–orbit coupling is left out, which can move the gradients at and beside Hf and Te. In our tests it moved some heavy elements' by next to nothing, and Bi's in Bi₂Se₃ by over half."], "caution": "Some of these results are doubtful; see the notes after them.", "structure": {"cell": {"a": 4.007, "c": 8.14}, "sites": [["Hf", "1a", 0, 0, 0], ["Pd", "1c", 0.5, 0.5, 0], ["Pd", "1d", 0.5, 0.5, 0.5], ["Pd", "4i", 0, 0.5, 0.2374], ["Te", "1b", 0, 0, 0.5]], "relaxed_in": "r²SCAN", "starting_structure": "a calculated one from the Alexandria database"}, "values": {"sites": {"Hf": {"Vzz_1e21_V_per_m2": 1.97, "asymmetry": 0.0, "Vzz_axis": "along c", "isotope": "177Hf", "quadrupole_coupling_size_MHz": 161, "highest_NQR_line_MHz": 34.4}, "Pd1": {"Vzz_1e21_V_per_m2": -9.94, "asymmetry": 0.0, "isotope": "105Pd", "quadrupole_coupling_size_MHz": 159, "highest_NQR_line_MHz": 47.6}, "Pd2": {"Vzz_1e21_V_per_m2": -6.66, "asymmetry": 0.0, "isotope": "105Pd", "quadrupole_coupling_size_MHz": 106, "highest_NQR_line_MHz": 31.9}, "Pd3": {"Vzz_1e21_V_per_m2": -9.48, "asymmetry": 0.01, "isotope": "105Pd", "quadrupole_coupling_size_MHz": 151, "highest_NQR_line_MHz": 45.4}, "Te": {"Vzz_1e21_V_per_m2": 6.74, "asymmetry": 0.0}}}, "ground_state": {"method": "r²SCAN", "program": "our DFT code", "energy_above_hull_meV_per_atom": 57, "magnetic_order": "none"}, "notes_on_the_results": {"notes": ["The gradient at Pd1, Pd2 and Pd3 is what is left of large parts that cancel. In our repeats of gradients over 0.3 × 10²¹ V/m² that passed our other checks, our DFT code's and VASP's sizes differed by over a quarter at 3 of 36 sites of Pd and 12 of 55 of Pt.", "At Pd1, Pd2, Pd3 and Te, a coarser mesh of k-points may change the gradient by up to a quarter, or by 0.04 × 10²¹ V/m² where it is small."]}, "run_times": {"this_property": ["Our DFT code, r²SCAN single point with electric field gradients (8 atoms, 2,800 k-points): 16 s on 16 vCPUs (AMD EPYC).", "Our DFT code, r²SCAN single point with electric field gradients (8 atoms, 1,440 k-points): 35 s on 4 vCPUs (AMD EPYC).", "Together these used 6.6 vCPU-minutes."]}}